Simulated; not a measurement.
{"material": "amorphous SiO₂/largely crystalline HfO₂ with an oxide layer of 75% Ti and 25% Bi", "family": "dipole layers between amorphous silica and largely crystalline hafnia", "design": {"dopant": "Ti", "codopant": "Bi", "share": 25}, "added_cations_1e14_per_cm2": {"Bi": 1.81, "Ti": 5.44}, "method": "Learned potentials made this structure. NEP89 quenched the two films, and PET-MAD relaxed them, and then, with every mass set to 25 u, melted the middle of the stack at 5000 K, held it at 3200 K for 4.5 ps, cooled it to 1400 K in 9 ps and then to 100 K, and relaxed it. r²SCAN at 500 eV (PAW, Γ point, dipole correction) then relaxed it for up to 12 steps, towards 0.12 eV/Å. Atoms tagged 0 stayed where the potentials put them, and those tagged 2 moved as one body. The undoped stacks' and crystalline oxides' values were calculated beforehand in the DFT code, with the same PAW files. A threshold shift is the vacuum step of a blank, which is the same stack with a layer of HfO₂, less this stack's.", "check_against_measurements": "This method missed its check: for six elements, differences between mean shifts were 0.32 V off, where 0.25 was allowed and predicting no change gives 0.44. That supports a large change's direction, and not its size. The other quantities are unchecked. No measured shift was compared for Bi. Measured with Ti alone, in other stacks: about +0.25 V for 1 nm of its oxide (Maeng et al., Applied Physics Letters 96, 082905, 2010).", "limits": "There is no silicon channel, gate metal or fixed charge, and the layer was put at the interface by hand. The potentials have no explicit long-range electrostatics. PET-MAD's energies favour large dipoles more than r²SCAN's do, so it probably exaggerates differences between layers. The slab's free faces can set its gap. The melt's height is fixed by an assumed volume for each oxide, which the added thickness mostly repeats.", "note": "This is one small glass. Its step scatters from glass to glass by 0.6 to 1.2 V, depending on the layer, so only the mean of many is a prediction. A state's shares are as the DFT code divides it among the atoms, and another division would give other shares.", "zero_of_the_shifts": "The blank only adds HfO₂ to HfO₂, which should shift nothing, yet its vacuum step lies 0.26 ± 0.05 V from that of the stack with no layer, for an unknown cause. So the zero of these shifts is unsure by about that much, and those from the blank were mostly more negative than the measured ones.", "threshold_shift_of_all_cells_V": {"mean": -0.28, "standard_error": 0.057, "cells": 126, "mean_from_the_stack_with_no_layer": -0.018}, "r2SCAN": {"vacuum_step_hafnia_less_silica_eV": -0.999, "slab_gap_eV": 2.979, "highest_filled_state_shares": {"O": 0.95, "Si": 0.01, "Hf": 0.03, "Ti": 0.02, "Bi": 0.0}, "lowest_empty_state_shares": {"O": 0.22, "Si": 0.0, "Hf": 0.03, "Ti": 0.75, "Bi": 0.0}, "threshold_shift_V": -0.778, "largest_force_left_eV_per_angstrom": 0.1, "dopants": {"Bi": {"effective_coordination_number": 3.41, "oxygen_bond_angstrom": 2.178, "share_of_its_oxygens_on_Si": 0.0, "share_of_its_oxygens_on_Hf": 1.0}, "Ti": {"effective_coordination_number": 4.41, "oxygen_bond_angstrom": 1.878, "share_of_its_oxygens_on_Si": 0.21, "share_of_its_oxygens_on_Hf": 0.79}}, "Si_O_Si_bridges": 43, "oxygens_on_one_Si": 10, "O_O_bonds": 0}, "structure_from_the_learned_potentials": {"cell_angstrom": [10.5, 10.5, 30.0], "elements": "O O Si O Si Si Si O O O O Si O O O O O O O Si O Si O Si O Si Si O O Si O Si O O O O O Si O O Si O Si Si O O Si O O O O Si Si O O O Si O Si O O O O O O O O Si O Si Si O O O O O Hf O O Hf Hf Hf O O Hf O O O O O Hf O O Hf Hf Hf Hf O O O O O Hf O Hf O O O Hf O O O O O O O Hf Hf Hf Hf Hf O Hf Hf O O O O O O Hf O O Hf O O O Hf O O Hf O O O Ti O O O O Ti Ti O O O Ti O O Ti O O O Ti O Bi Bi O O", "tags": "10101110010010010110101010010010010000111011101000000100111001110110001011212111111121122221121212111121122121122222111111212111111121111221111111111111111111111111111", "positions_angstrom": [[3.593, 1.405, 10.342], [4.858, 1.587, 7.92], [5.026, 6.953, 9.792], [4.294, 5.002, 6.999], [0.794, 3.866, 11.649], [3.176, 2.11, 11.75], [3.18, 0.478, 14.469], [9.667, 4.363, 6.403], [8.791, 8.791, 8.547], [1.606, 2.465, 11.732], [9.619, 6.216, 8.067], [8.195, 3.984, 7.024], [4.36, 6.008, 10.923], [8.882, 0.385, 5.452], [7.023, 5.058, 6.668], [10.374, 3.805, 10.315], [2.601, 3.229, 6.187], [7.149, 4.72, 18.495], [8.173, 2.502, 11.061], [2.325, 1.642, 6.288], [2.17, 6.252, 18.279], [7.65, 1.052, 6.298], [3.041, 0.934, 19.83], [9.894, 7.629, 8.803], [5.884, 8.998, 12.99], [5.708, 5.776, 7.256], [1.197, 8.036, 6.527], [9.868, 6.612, 12.703], [0.794, 8.129, 8.125], [0.125, 5.529, 6.973], [5.722, 8.285, 10.434], [8.999, 10.402, 8.552], [2.305, 1.253, 7.891], [4.024, 3.516, 11.912], [0.942, 1.291, 5.545], [7.701, 0.554, 7.85], [5.988, 5.991, 8.843], [3.509, 1.893, 8.798], [7.344, 10.374, 11.389], [7.792, 7.718, 11.732], [3.474, 5.094, 11.917], [0.524, 9.231, 5.675], [6.69, 8.883, 11.615], [5.631, 8.942, 14.587], [10.354, 4.023, 12.953], [8.339, 3.732, 8.621], [9.753, 6.796, 14.289], [3.242, 3.494, 8.807], [4.696, 9.592, 7.364], [5.389, 7.23, 6.594], [7.774, 2.646, 6.245], [4.857, 0.524, 6.663], [4.173, 8.086, 7.272], [8.308, 5.224, 10.923], [3.883, 7.493, 8.765], [3.593, 0.827, 5.679], [8.755, 3.805, 10.196], [1.742, 10.133, 14.448], [8.951, 6.665, 11.407], [1.544, 5.079, 7.633], [6.196, 0.616, 5.764], [9.651, 0.774, 12.603], [3.407, 1.146, 13.014], [9.987, 7.3, 10.351], [0.556, 6.672, 5.906], [9.396, 0.47, 9.995], [1.909, 5.044, 11.497], [10.387, 0.167, 6.032], [2.803, 8.039, 6.411], [2.924, 4.26, 7.402], [8.629, 0.909, 11.345], [10.269, 0.291, 7.642], [5.042, 2.775, 21.277], [8.554, 0.979, 21.689], [6.125, 4.494, 22.724], [0.048, 4.068, 16.412], [1.851, 6.24, 23.701], [7.938, 6.322, 20.278], [2.787, 7.604, 16.142], [3.698, 7.727, 18.061], [8.913, 4.477, 19.702], [3.982, 5.955, 15.342], [3.01, 1.537, 15.753], [5.35, 8.715, 18.397], [9.536, 0.992, 23.479], [8.5, 4.382, 21.731], [0.572, 0.959, 20.488], [6.124, 0.994, 22.732], [8.322, 2.741, 23.826], [3.18, 7.992, 23.663], [7.013, 6.246, 22.106], [5.365, 7.428, 15.026], [2.5, 4.605, 16.048], [1.851, 9.738, 23.705], [4.125, 7.994, 21.834], [7.014, 2.743, 22.107], [1.449, 2.788, 19.999], [8.32, 6.236, 23.821], [4.792, 6.197, 17.347], [0.222, 8.023, 16.922], [10.076, 9.748, 19.039], [3.085, 8.013, 19.972], [9.538, 4.492, 23.466], [1.93, 2.484, 17.964], [6.932, 1.196, 15.727], [3.176, 0.99, 23.652], [0.099, 2.734, 22.763], [0.507, 7.872, 20.332], [7.014, 9.744, 22.109], [7.578, 9.739, 20.03], [2.614, 6.294, 21.871], [8.319, 9.738, 23.832], [0.098, 6.239, 22.765], [0.098, 9.738, 22.774], [6.123, 7.994, 22.733], [0.811, 4.487, 24.539], [4.073, 4.497, 21.778], [4.094, 1.001, 21.765], [8.945, 9.292, 16.46], [1.526, 6.092, 20.152], [3.856, 1.347, 17.962], [5.624, 1.101, 19.261], [9.536, 7.992, 23.475], [9.026, 7.958, 19.662], [3.178, 4.494, 23.651], [5.07, 6.243, 21.233], [5.385, 0.517, 16.928], [2.529, 9.736, 21.802], [5.643, 4.739, 15.327], [9.215, 8.238, 14.736], [0.778, 5.984, 16.883], [5.043, 9.731, 21.311], [0.81, 0.992, 24.548], [9.135, 0.954, 19.689], [7.561, 2.706, 20.045], [0.199, 10.411, 16.283], [9.93, 2.724, 19.092], [1.85, 2.739, 23.699], [0.809, 7.986, 24.546], [8.566, 8.179, 21.733], [1.534, 9.707, 19.935], [0.385, 4.498, 20.534], [8.078, 8.047, 17.825], [2.538, 2.625, 21.83], [1.532, 9.134, 16.3], [8.163, 3.0, 14.565], [7.15, 2.646, 17.053], [4.579, 3.14, 18.042], [0.532, 2.271, 14.776], [1.686, 2.999, 16.233], [10.397, 0.63, 14.34], [2.882, 4.415, 20.107], [2.43, 9.615, 17.883], [8.758, 0.496, 15.056], [9.68, 3.899, 14.654], [8.764, 5.575, 14.833], [8.024, 0.306, 17.683], [6.412, 10.152, 18.491], [3.678, 5.609, 13.417], [4.278, 9.849, 14.794], [6.859, 9.52, 15.48], [6.317, 3.012, 18.538], [0.682, 6.381, 14.9], [6.875, 6.093, 16.847], [6.342, 3.738, 13.606], [5.763, 1.914, 14.308], [9.98, 5.968, 18.57]]}, "structure_after_r2SCAN": {"cell_angstrom": [10.5, 10.5, 30.0], "elements": "O O Si O Si Si Si O O O O Si O O O O O O O Si O Si O Si O Si Si O O Si O Si O O O O O Si O O Si O Si Si O O Si O O O O Si Si O O O Si O Si O O O O O O O O Si O Si Si O O O O O Hf O O Hf Hf Hf O O Hf O O O O O Hf O O Hf Hf Hf Hf O O O O O Hf O Hf O O O Hf O O O O O O O Hf Hf Hf Hf Hf O Hf Hf O O O O O O Hf O O Hf O O O Hf O O Hf O O O Ti O O O O Ti Ti O O O Ti O O Ti O O O Ti O Bi Bi O O", "tags": "10101110010010010110101010010010010000111011101000000100111001110110001011212111111121122221121212111121122121122222111111212111111121111221111111111111111111111111111", "positions_angstrom": [[3.589, 1.354, 10.319], [4.858, 1.587, 7.92], [4.997, 6.911, 9.796], [4.294, 5.002, 6.999], [0.761, 3.77, 11.63], [3.143, 2.018, 11.735], [3.101, 0.34, 14.423], [9.667, 4.363, 6.403], [8.791, 8.791, 8.547], [1.573, 2.369, 11.699], [9.619, 6.216, 8.067], [8.195, 3.984, 7.024], [4.314, 5.926, 10.884], [8.882, 0.385, 5.452], [7.023, 5.058, 6.668], [10.332, 3.73, 10.306], [2.601, 3.229, 6.187], [7.084, 4.56, 18.421], [8.109, 2.467, 11.049], [2.325, 1.642, 6.288], [2.102, 6.072, 18.236], [7.65, 1.052, 6.298], [2.944, 0.754, 19.781], [9.894, 7.629, 8.803], [5.852, 8.941, 12.988], [5.708, 5.776, 7.256], [1.197, 8.036, 6.527], [9.823, 6.508, 12.672], [0.794, 8.129, 8.125], [0.125, 5.529, 6.973], [5.679, 8.231, 10.455], [8.999, 10.402, 8.552], [2.305, 1.253, 7.891], [3.98, 3.429, 11.902], [0.942, 1.291, 5.545], [7.701, 0.554, 7.85], [5.988, 5.991, 8.843], [3.509, 1.893, 8.798], [7.284, 10.334, 11.354], [7.776, 7.694, 11.721], [3.429, 5.006, 11.878], [0.524, 9.231, 5.675], [6.653, 8.841, 11.615], [5.542, 8.803, 14.569], [10.326, 3.899, 12.937], [8.339, 3.732, 8.621], [9.631, 6.602, 14.258], [3.242, 3.494, 8.807], [4.696, 9.592, 7.364], [5.389, 7.23, 6.594], [7.774, 2.646, 6.245], [4.857, 0.524, 6.663], [4.173, 8.086, 7.272], [8.267, 5.194, 10.894], [3.883, 7.493, 8.765], [3.593, 0.827, 5.679], [8.717, 3.768, 10.198], [1.663, 9.997, 14.374], [8.917, 6.629, 11.379], [1.544, 5.079, 7.633], [6.196, 0.616, 5.764], [9.568, 0.706, 12.587], [3.359, 1.03, 12.982], [9.967, 7.285, 10.348], [0.556, 6.672, 5.906], [9.374, 0.461, 9.997], [1.867, 4.949, 11.456], [10.387, 0.167, 6.032], [2.803, 8.039, 6.411], [2.924, 4.26, 7.402], [8.563, 0.874, 11.327], [10.269, 0.291, 7.642], [4.946, 2.589, 21.23], [8.452, 0.805, 21.639], [6.024, 4.308, 22.676], [-0.04, 3.895, 16.387], [1.749, 6.054, 23.653], [7.854, 6.136, 20.24], [2.688, 7.41, 16.092], [3.61, 7.559, 18.016], [8.823, 4.297, 19.66], [3.91, 5.785, 15.306], [2.922, 1.379, 15.713], [5.254, 8.557, 18.344], [9.434, 0.805, 23.431], [8.395, 4.193, 21.686], [0.469, 0.762, 20.452], [6.022, 0.807, 22.684], [8.22, 2.555, 23.778], [3.079, 7.806, 23.614], [6.912, 6.06, 22.058], [5.258, 7.279, 14.956], [2.42, 4.435, 16.0], [1.749, 9.551, 23.657], [4.033, 7.809, 21.797], [6.913, 2.556, 22.058], [1.343, 2.606, 19.972], [8.218, 6.05, 23.773], [4.728, 6.044, 17.302], [0.165, 7.86, 16.889], [9.988, 9.559, 18.978], [3.001, 7.824, 19.926], [9.436, 4.306, 23.418], [1.839, 2.308, 17.933], [6.859, 1.021, 15.689], [3.075, 0.804, 23.604], [-0.002, 2.548, 22.715], [0.416, 7.685, 20.295], [6.913, 9.558, 22.061], [7.487, 9.568, 19.984], [2.531, 6.107, 21.83], [8.218, 9.552, 23.784], [-0.003, 6.053, 22.717], [-0.004, 9.551, 22.726], [6.022, 7.807, 22.685], [0.709, 4.301, 24.491], [3.979, 4.309, 21.739], [3.997, 0.814, 21.722], [8.88, 9.117, 16.447], [1.452, 5.904, 20.11], [3.768, 1.189, 17.921], [5.515, 0.937, 19.213], [9.434, 7.806, 23.427], [8.938, 7.776, 19.629], [3.077, 4.307, 23.603], [4.982, 6.055, 21.177], [5.291, 0.369, 16.885], [2.436, 9.548, 21.756], [5.573, 4.573, 15.283], [9.076, 8.02, 14.749], [0.694, 5.82, 16.862], [4.95, 9.544, 21.262], [0.709, 0.806, 24.5], [9.044, 0.766, 19.64], [7.465, 2.539, 19.988], [0.136, 10.234, 16.221], [9.846, 2.54, 19.061], [1.748, 2.553, 23.651], [0.708, 7.8, 24.498], [8.456, 7.994, 21.688], [1.442, 9.524, 19.892], [0.285, 4.331, 20.501], [8.0, 7.853, 17.79], [2.444, 2.438, 21.788], [1.474, 8.963, 16.244], [8.122, 2.788, 14.522], [7.081, 2.475, 17.007], [4.497, 2.976, 17.985], [0.446, 2.104, 14.762], [1.598, 2.839, 16.208], [10.318, 0.469, 14.302], [2.779, 4.223, 20.061], [2.351, 9.432, 17.837], [8.679, 0.284, 15.029], [9.623, 3.718, 14.623], [8.632, 5.367, 14.728], [7.94, 0.131, 17.651], [6.311, 9.993, 18.447], [3.606, 5.514, 13.379], [4.178, 9.698, 14.764], [6.754, 9.351, 15.498], [6.233, 2.856, 18.482], [0.546, 6.173, 14.887], [6.807, 5.948, 16.799], [6.311, 3.587, 13.582], [5.697, 1.766, 14.276], [9.898, 5.786, 18.516]]}, "run_times": ["melt and quench of 2 cells with the learned potential PET-MAD, 64 runs (167 atoms): 2,158 to 6,281 s each on 4 vCPUs (AMD EPYC, Intel Xeon).", "r²SCAN relaxation, 128 runs (167 atoms): 103 to 1,185 s each on 16 vCPUs (AMD EPYC, Intel Xeon).", "HSE06 single point, 4 runs (167 atoms): 488 to 725 s each on 16 vCPUs (AMD EPYC, Intel Xeon)."]}